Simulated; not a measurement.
{"formula": "TlFeSe2", "space_group": "C2/m", "property": "magnetocrystalline anisotropy and orbital moments", "method": {"name": "r²SCAN with spin–orbit coupling, in the projected form, by second variation", "program": "dft", "known_error": "On insulators with first-row d³ or high-spin d⁵ ions in our tests, it missed the measured anisotropy by up to 0.35 meV per magnetic atom. On eight of those in the DFT code, second variation missed by up to 0.13 meV, which was half of that crystal's measured value, and gave the wrong sign for one with a tiny anisotropy. r²SCAN has no unique form for spins that can tilt. On 60 random magnets with small cells, in the DFT code but with older PAW data and coarser k-meshes, the spin–orbit part in its multicollinear form, which we trust less, differed from the projected form's by a median of 21%, and had the other sign for 6. In the projected form, second variation came within 10% of self-consistent runs for 56 of the 58 of those that had both."}, "notes": ["With so heavy an element, second variation can be a third off a self-consistent result.", "None of the insulators with first-row d³ or high-spin d⁵ ions that we set against measurement had a measured anisotropy over 0.3 meV per magnetic atom. Where the calculated one was larger, PBE and r²SCAN have differed by as much as a factor of two or three.", "The anisotropy is for 0 K, and includes the dipolar energy. We haven't tested the orbital moments against measurements.", "The remaining notes are on the crystal's structure and ground state.", "r²SCAN's large moments can open a gap in a chalcogenide or pnictide of Fe, Co or Ni that is really a metal, as FeSe is, though a real gap may also be over twice as wide.", "r²SCAN+rVV10 can choose the wrong magnetic order, or give one to a crystal that really has none."], "caution": "Some of these results are doubtful; see the notes after them.", "values": {"anisotropy_constant_MJ_per_m3": 0.49, "anisotropy_energy_meV_per_magnetic_atom": 0.32, "easy_axis": "[−0.13 0 1]", "hard_axis": "b", "direction_is_clear_of_the_known_error": false, "orbital_moments_μB": {"spins along [−0.13 0 1]": {"Fe": 0.077}, "spins along [0.93 0 1]": {"Fe": 0.072}}}, "structure": {"cell": {"a": 12.041, "b": 5.539, "c": 7.12, "beta": 119.16}, "sites": [["Tl", "4i", 0.1744, 0, 0.632], ["Fe", "4g", 0, 0.2486, 0], ["Se", "4i", 0.1771, 0, 0.0895], ["Se", "4i", 0.4592, 0, 0.7075]], "relaxed_in": "r²SCAN+rVV10", "starting_structure": "a measured one from the Crystallography Open Database"}, "measured": ["The measured direction of the moments is perpendicular to the 5.49 Å axis, by magnetic susceptibility, on a single crystal (Seidov et al., Physical Review B, 2001).", "A measured direction is that of the real order, which may not be the calculated one, and can change with temperature."], "ground_state": {"method": "r²SCAN+rVV10", "program": "dft", "energy_above_hull_meV_per_atom": 0, "magnetic_order": "antiferromagnetic"}, "notes_on_the_results": {"notes": ["In the calculated order, spins are opposed in all of the Fe–Fe pairs at 2.75 Å and in all at 2.78 Å. The real crystal's pattern can be another.", "Spin–orbit coupling is added to the collinear state by second variation. In r²SCAN the spin moments within atomic spheres are Fe ±3.25 μB. Without spin–orbit coupling, and on a rough k-mesh, the gap is about 1.0 eV.", "The easiest direction comes out as [−0.13 0 1]. Spins along [0.93 0 1] cost 0.319 meV per magnetic atom more, and along b, the hardest, 0.456. The barrier between the first two is K = 0.49 MJ/m³. In our tests on insulators semilocal functionals have missed by as much as this K, so which direction is easiest is in some doubt.", "In meV per magnetic atom, the energy along [0.93 0 1] less that along [−0.13 0 1] is made of +0.319 from spin–orbit coupling in second variation and +0.000 from the dipolar fields between the atoms (without a sample's shape). Half the change in each element's spin–orbit energy is Tl +0.120, Fe +0.101, Se +0.098. That splits what two elements cause together equally between them, and would add up to the first part if second order were exact.", "Orbital moments are means over a site's atoms, projected on orthogonalised (Löwdin) atomic orbitals, in second variation, and positive where parallel to the atom's spin.", "The dipolar part is summed over the spin density of the run without spin–orbit coupling. It leaves out each atom's field on itself, taking an atom to be all the points that lie nearest to it.", "In its projected form, r²SCAN sees the spin density only along the direction that is being tested, so a tilt of the spins away from that direction has no exchange field.", "The finest k-mesh has 400 points, with a smearing of 0.05 eV. The directions are compared by their free energies at that smearing. The PAW data and the cutoff, of 561 eV, are the defaults of the DFT code."]}, "run_times": {"this_property": ["r²SCAN single point (16 atoms, 50 k-points, spin-polarised): 47 s on 8 vCPUs (Intel Xeon).", "NumPy and SciPy, dipolar sum over the spin density: 9 s on 8 vCPUs (Intel Xeon).", "r²SCAN single point with force-theorem magnetic anisotropy, continued from the converged state, 2 runs (16 atoms, 50 k-points, spin-polarised): 1.8 min and 5.3 min (400-point k-mesh for the non-self-consistent bands) on 8 vCPUs (Intel Xeon).", "Together these used 65 vCPU-minutes."]}}